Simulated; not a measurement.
{"material": "amorphous SiO₂/largely crystalline HfO₂ with an oxide layer of 50% Ce and 50% W", "family": "dipole layers between amorphous silica and largely crystalline hafnia", "design": {"dopant": "Ce", "codopant": "W", "share": 50}, "added_cations_1e14_per_cm2": {"Ce": 3.63, "W": 3.63}, "method": "Learned potentials made this structure. NEP89 quenched the two films, and PET-MAD relaxed them, and then, with every mass set to 25 u, melted the middle of the stack at 5000 K, held it at 3200 K for 4.5 ps, cooled it to 1400 K in 9 ps and then to 100 K, and relaxed it. r²SCAN at 500 eV (PAW, Γ point, dipole correction) then relaxed it for up to 12 steps, towards 0.12 eV/Å. Atoms tagged 0 stayed where the potentials put them, and those tagged 2 moved as one body. The undoped stacks' and crystalline oxides' values were calculated beforehand in the DFT code, with the same PAW files. A threshold shift is the vacuum step of a blank, which is the same stack with a layer of HfO₂, less this stack's.", "check_against_measurements": "This method missed its check: for six elements, differences between mean shifts were 0.32 V off, where 0.25 was allowed and predicting no change gives 0.44. That supports a large change's direction, and not its size. The other quantities are unchecked. No measured shift was compared for Ce. No measured shift was compared for W.", "limits": "There is no silicon channel, gate metal or fixed charge, and the layer was put at the interface by hand. The potentials have no explicit long-range electrostatics. PET-MAD's energies favour large dipoles more than r²SCAN's do, so it probably exaggerates differences between layers. The slab's free faces can set its gap. The melt's height is fixed by an assumed volume for each oxide, which the added thickness mostly repeats.", "note": "This is one small glass. Its step scatters from glass to glass by 0.6 to 1.2 V, depending on the layer, so only the mean of many is a prediction. A state's shares are as the DFT code divides it among the atoms, and another division would give other shares.", "zero_of_the_shifts": "The blank only adds HfO₂ to HfO₂, which should shift nothing, yet its vacuum step lies 0.26 ± 0.05 V from that of the stack with no layer, for an unknown cause. So the zero of these shifts is unsure by about that much, and those from the blank were mostly more negative than the measured ones.", "threshold_shift_of_all_cells_V": {"mean": -0.465, "standard_error": 0.059, "cells": 124, "mean_from_the_stack_with_no_layer": -0.196}, "r2SCAN": {"vacuum_step_hafnia_less_silica_eV": -1.686, "slab_gap_eV": 1.65, "highest_filled_state_shares": {"O": 0.89, "Si": 0.01, "Hf": 0.01, "Ce": 0.09, "W": 0.0}, "lowest_empty_state_shares": {"O": 0.05, "Si": 0.0, "Hf": 0.0, "Ce": 0.94, "W": 0.01}, "threshold_shift_V": 0.395, "largest_force_left_eV_per_angstrom": 0.067, "dopants": {"Ce": {"effective_coordination_number": 4.59, "oxygen_bond_angstrom": 2.207, "share_of_its_oxygens_on_Si": 0.11, "share_of_its_oxygens_on_Hf": 0.5}, "W": {"effective_coordination_number": 4.67, "oxygen_bond_angstrom": 1.856, "share_of_its_oxygens_on_Si": 0.19, "share_of_its_oxygens_on_Hf": 0.48}}, "Si_O_Si_bridges": 42, "oxygens_on_one_Si": 12, "O_O_bonds": 0}, "structure_from_the_learned_potentials": {"cell_angstrom": [10.5, 10.5, 30.0], "elements": "O Si O Si O O O Si Si Si Si O O O O O O O Si O O O O O O O O Si Si O O O Si Si Si Si O O O O O Si O Si Si O O Si O O O Si Si Si O O Si O O O O O O O O O O Si Si O O Si O O O Hf Hf O O O O Hf Hf O O Hf O O O Hf Hf O Hf O O O O O O Hf Hf Hf O Hf Hf O O O O O O O O O Hf Hf Hf O O O O Hf Hf O O O Hf O O Hf O Hf Hf O Hf O O O O Hf O O O O O O O O O Ce Ce O O Ce Ce O O W O O O W O O O O O O O W W O", "tags": "0001110010001000011100110010001011000011000011100001111111001111101111101221112211222212211111211122221112111111111222212222221111212121221222221111111111111111111111111111", "positions_angstrom": [[5.39, 8.342, 5.72], [2.246, 3.444, 5.804], [2.34, 6.485, 7.788], [2.267, 7.78, 11.778], [9.208, 5.107, 10.556], [2.944, 9.313, 11.891], [1.194, 2.421, 5.086], [0.856, 8.887, 6.302], [7.978, 4.293, 9.87], [4.861, 2.137, 6.418], [2.404, 6.354, 6.159], [0.125, 1.775, 7.411], [9.627, 8.819, 10.438], [1.341, 10.381, 5.865], [5.27, 7.155, 8.035], [6.27, 3.005, 6.43], [5.158, 4.375, 8.279], [3.398, 3.715, 10.025], [2.122, 3.181, 10.863], [6.253, 5.692, 13.078], [3.773, 2.955, 5.511], [7.704, 4.504, 8.314], [5.349, 8.716, 12.84], [5.062, 2.908, 12.984], [3.962, 6.274, 5.79], [1.108, 8.76, 7.9], [2.416, 7.679, 10.139], [6.443, 4.4, 7.283], [5.823, 9.786, 6.334], [7.312, 9.922, 5.745], [8.111, 0.24, 10.388], [1.628, 7.661, 5.564], [7.579, 5.537, 12.168], [8.338, 1.602, 11.218], [0.986, 2.712, 8.391], [5.941, 8.342, 8.891], [6.418, 5.698, 6.291], [5.719, 9.681, 7.962], [0.668, 7.697, 12.146], [3.241, 6.879, 12.684], [4.353, 1.982, 7.969], [0.433, 1.247, 5.908], [5.031, 0.62, 5.86], [8.786, 10.09, 6.297], [5.522, 8.955, 16.548], [5.12, 8.706, 10.253], [6.914, 9.581, 15.956], [1.553, 7.498, 8.801], [9.752, 8.802, 6.034], [9.444, 0.815, 5.446], [1.853, 4.984, 5.469], [5.543, 1.937, 11.814], [0.212, 5.136, 10.03], [4.611, 9.431, 11.628], [9.119, 9.076, 13.192], [2.297, 2.397, 12.224], [9.588, 8.097, 11.93], [4.727, 0.537, 11.694], [0.121, 3.906, 9.038], [8.699, 10.322, 7.913], [7.526, 8.294, 9.178], [6.858, 5.037, 10.769], [8.261, 2.735, 10.084], [0.32, 6.571, 9.317], [1.534, 2.058, 9.765], [2.088, 3.343, 7.403], [1.294, 4.598, 11.105], [8.554, 9.553, 9.405], [4.596, 3.116, 9.144], [5.574, 2.488, 10.273], [5.906, 5.733, 19.218], [5.295, 6.881, 6.434], [9.48, 10.15, 15.77], [7.737, 0.532, 24.91], [7.408, 9.282, 23.096], [5.079, 5.921, 17.044], [4.7, 5.524, 20.825], [0.525, 7.544, 21.204], [10.177, 0.537, 24.859], [4.88, 9.289, 22.9], [8.531, 2.898, 15.13], [10.322, 2.347, 20.777], [1.046, 4.032, 23.385], [2.486, 4.031, 24.912], [4.927, 7.537, 24.858], [8.882, 5.783, 24.485], [8.941, 3.84, 20.442], [7.736, 4.032, 24.914], [2.159, 2.282, 23.097], [7.591, 4.164, 18.827], [4.584, 9.619, 20.845], [3.655, 0.77, 21.008], [6.97, 7.572, 19.469], [3.084, 6.563, 20.408], [2.487, 0.532, 24.911], [6.184, 0.584, 21.283], [3.26, 0.97, 14.709], [0.782, 0.509, 21.258], [7.409, 2.284, 23.098], [3.631, 5.782, 24.486], [3.632, 9.281, 24.485], [6.296, 4.034, 23.386], [8.85, 0.825, 20.709], [10.108, 5.576, 20.7], [10.18, 9.416, 20.762], [2.159, 9.282, 23.097], [0.18, 4.432, 13.934], [5.849, 7.564, 21.144], [9.449, 7.606, 15.737], [0.838, 4.052, 21.314], [5.131, 2.406, 15.971], [0.772, 2.455, 19.061], [9.657, 1.886, 12.138], [9.003, 3.343, 17.772], [4.859, 2.297, 20.629], [1.045, 0.533, 23.386], [8.882, 2.283, 24.487], [10.177, 4.038, 24.856], [10.131, 2.29, 22.901], [2.049, 2.878, 16.849], [7.737, 7.532, 24.911], [1.046, 7.533, 23.383], [8.882, 9.282, 24.486], [2.486, 7.531, 24.909], [10.13, 9.292, 22.9], [10.13, 5.791, 22.9], [3.555, 1.362, 16.684], [8.447, 6.16, 19.524], [8.381, 0.541, 18.103], [4.964, 7.007, 13.806], [2.159, 5.781, 23.097], [2.497, 3.62, 18.676], [6.296, 7.533, 23.385], [4.696, 7.818, 15.686], [6.296, 0.532, 23.385], [7.089, 1.618, 12.243], [7.409, 5.782, 23.099], [10.178, 7.538, 24.856], [0.327, 1.838, 14.543], [3.632, 2.282, 24.487], [4.881, 2.288, 22.903], [4.926, 4.037, 24.858], [4.927, 0.534, 24.857], [4.88, 5.791, 22.902], [1.517, 0.361, 16.964], [6.043, 3.984, 21.271], [3.577, 5.088, 17.919], [8.315, 9.015, 20.066], [3.904, 2.172, 18.663], [6.142, 3.616, 14.725], [0.824, 8.977, 16.341], [1.483, 9.258, 14.483], [7.113, 7.594, 14.493], [10.375, 1.963, 16.894], [1.911, 0.616, 13.364], [6.043, 9.677, 19.301], [6.678, 2.191, 19.326], [8.381, 8.769, 14.94], [2.999, 8.914, 19.869], [0.478, 8.757, 18.984], [8.242, 4.212, 12.883], [9.652, 3.093, 13.729], [4.522, 10.103, 17.032], [2.376, 7.508, 17.596], [0.924, 5.808, 19.216], [6.65, 4.667, 17.034], [3.552, 3.872, 20.547], [8.499, 6.897, 12.094], [6.04, 7.776, 17.663], [1.907, 7.511, 19.288], [7.437, 0.456, 19.555], [4.775, 5.319, 15.158]]}, "structure_after_r2SCAN": {"cell_angstrom": [10.5, 10.5, 30.0], "elements": "O Si O Si O O O Si Si Si Si O O O O O O O Si O O O O O O O O Si Si O O O Si Si Si Si O O O O O Si O Si Si O O Si O O O Si Si Si O O Si O O O O O O O O O O Si Si O O Si O O O Hf Hf O O O O Hf Hf O O Hf O O O Hf Hf O Hf O O O O O O Hf Hf Hf O Hf Hf O O O O O O O O O Hf Hf Hf O O O O Hf Hf O O O Hf O O Hf O Hf Hf O Hf O O O O Hf O O O O O O O O O Ce Ce O O Ce Ce O O W O O O W O O O O O O O W W O", "tags": "0001110010001000011100110010001011000011000011100001111111001111101111101221112211222212211111211122221112111111111222212222221111212121221222221111111111111111111111111111", "positions_angstrom": [[5.39, 8.342, 5.72], [2.246, 3.444, 5.804], [2.34, 6.485, 7.788], [2.238, 7.892, 11.757], [9.207, 5.131, 10.564], [2.89, 9.431, 11.828], [1.194, 2.421, 5.086], [0.856, 8.887, 6.302], [7.957, 4.351, 9.876], [4.861, 2.137, 6.418], [2.404, 6.354, 6.159], [0.125, 1.775, 7.411], [9.648, 8.879, 10.407], [1.341, 10.381, 5.865], [5.27, 7.155, 8.035], [6.27, 3.005, 6.43], [5.158, 4.375, 8.279], [3.389, 3.728, 9.995], [2.12, 3.221, 10.846], [6.186, 5.898, 13.001], [3.773, 2.955, 5.511], [7.704, 4.504, 8.314], [5.306, 8.919, 12.817], [5.076, 3.03, 12.945], [3.962, 6.274, 5.79], [1.108, 8.76, 7.9], [2.403, 7.712, 10.136], [6.443, 4.4, 7.283], [5.823, 9.786, 6.334], [7.312, 9.922, 5.745], [8.123, 0.293, 10.385], [1.628, 7.661, 5.564], [7.511, 5.672, 12.116], [8.306, 1.651, 11.229], [0.986, 2.712, 8.391], [5.941, 8.342, 8.891], [6.418, 5.698, 6.291], [5.719, 9.681, 7.962], [0.651, 7.807, 12.147], [3.207, 7.021, 12.688], [4.353, 1.982, 7.969], [0.433, 1.247, 5.908], [5.031, 0.62, 5.86], [8.786, 10.09, 6.297], [5.476, 9.276, 16.437], [5.091, 8.753, 10.237], [6.84, 9.896, 15.775], [1.553, 7.498, 8.801], [9.752, 8.802, 6.034], [9.444, 0.815, 5.446], [1.853, 4.984, 5.469], [5.53, 2.017, 11.798], [0.203, 5.148, 10.017], [4.559, 9.554, 11.565], [9.093, 9.209, 13.126], [2.304, 2.482, 12.229], [9.573, 8.186, 11.905], [4.659, 0.66, 11.606], [0.121, 3.906, 9.038], [8.699, 10.322, 7.913], [7.518, 8.324, 9.213], [6.837, 5.181, 10.7], [8.21, 2.796, 10.118], [0.31, 6.582, 9.306], [1.53, 2.068, 9.778], [2.088, 3.343, 7.403], [1.297, 4.637, 11.088], [8.544, 9.595, 9.405], [4.594, 3.124, 9.132], [5.604, 2.569, 10.261], [5.86, 6.123, 19.118], [5.295, 6.881, 6.434], [9.433, 10.409, 15.641], [7.673, 0.924, 24.819], [7.345, 9.674, 23.006], [5.057, 6.268, 16.974], [4.664, 5.905, 20.732], [0.495, 7.934, 21.114], [10.114, 0.928, 24.768], [4.816, 9.68, 22.81], [8.486, 3.11, 15.106], [10.276, 2.742, 20.688], [0.982, 4.423, 23.294], [2.422, 4.422, 24.821], [4.863, 7.928, 24.768], [8.819, 6.174, 24.394], [8.895, 4.223, 20.369], [7.673, 4.423, 24.823], [2.096, 2.673, 23.007], [7.576, 4.547, 18.718], [4.55, 9.998, 20.754], [3.624, 1.143, 20.95], [6.939, 7.949, 19.377], [3.041, 6.954, 20.369], [2.423, 0.922, 24.821], [6.149, 0.968, 21.186], [3.16, 1.156, 14.695], [0.727, 0.897, 21.168], [7.345, 2.675, 23.007], [3.567, 6.173, 24.396], [3.568, 9.672, 24.394], [6.232, 4.425, 23.296], [8.806, 1.213, 20.594], [10.056, 5.954, 20.612], [10.116, 9.816, 20.678], [2.095, 9.674, 23.006], [0.034, 4.686, 13.827], [5.807, 7.949, 21.052], [9.351, 7.884, 15.794], [0.787, 4.441, 21.226], [5.049, 2.69, 15.948], [0.719, 2.852, 18.975], [9.617, 1.993, 12.151], [8.988, 3.735, 17.703], [4.792, 2.682, 20.53], [0.982, 0.924, 23.295], [8.819, 2.674, 24.396], [10.114, 4.429, 24.765], [10.068, 2.681, 22.81], [2.005, 3.209, 16.762], [7.674, 7.923, 24.82], [0.983, 7.924, 23.293], [8.818, 9.673, 24.395], [2.423, 7.922, 24.819], [10.067, 9.683, 22.809], [10.066, 6.182, 22.809], [3.478, 1.647, 16.617], [8.412, 6.538, 19.424], [8.326, 0.902, 17.996], [4.918, 7.212, 13.769], [2.095, 6.172, 23.006], [2.454, 3.982, 18.58], [6.232, 7.924, 23.295], [4.645, 8.108, 15.624], [6.232, 0.923, 23.294], [7.054, 1.627, 12.249], [7.345, 6.173, 23.008], [10.114, 7.929, 24.765], [0.313, 2.13, 14.507], [3.568, 2.673, 24.396], [4.818, 2.679, 22.812], [4.863, 4.428, 24.767], [4.864, 0.925, 24.767], [4.816, 6.182, 22.811], [1.413, 0.683, 16.947], [5.985, 4.366, 21.185], [3.538, 5.458, 17.845], [8.259, 9.392, 19.996], [3.843, 2.521, 18.598], [6.087, 3.866, 14.68], [0.716, 9.237, 16.351], [1.445, 9.406, 14.485], [7.074, 7.778, 14.474], [10.359, 2.289, 16.801], [1.806, 0.731, 13.341], [5.999, 10.064, 19.196], [6.64, 2.575, 19.232], [8.317, 8.99, 14.874], [2.934, 9.32, 19.808], [0.407, 9.129, 18.904], [8.096, 4.31, 12.839], [9.57, 3.29, 13.677], [4.479, 10.406, 16.96], [2.336, 7.887, 17.578], [0.877, 6.192, 19.138], [6.61, 4.999, 16.947], [3.503, 4.261, 20.447], [8.49, 6.985, 12.068], [6.049, 8.141, 17.562], [1.862, 7.895, 19.268], [7.38, 0.846, 19.451], [4.738, 5.582, 15.122]]}, "run_times": ["melt and quench of 2 cells with the learned potential PET-MAD, 64 runs (172 atoms): 3,196 to 5,453 s each on 4 vCPUs (AMD EPYC).", "r²SCAN relaxation, 128 runs (172 atoms): 432 to 8,788 s each on 16 vCPUs (AMD EPYC, Intel Xeon).", "HSE06 single point, 4 runs (172 atoms): 599 to 1,943 s each on 16 vCPUs (AMD EPYC, Intel Xeon)."]}